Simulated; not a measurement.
{"formula": "Ba2Mn2As2O", "space_group": "C2/m", "property": "magnetocrystalline anisotropy and orbital moments", "method": {"name": "r²SCAN with spin–orbit coupling, in the projected form, by second variation", "program": "dft", "known_error": "On insulators with first-row d³ or high-spin d⁵ ions in our tests, it missed the measured anisotropy by up to 0.35 meV per magnetic atom. On eight of those in the DFT code, second variation missed by up to 0.13 meV, which was half of that crystal's measured value, and gave the wrong sign for one with a tiny anisotropy. r²SCAN has no unique form for spins that can tilt. On 60 random magnets with small cells, in the DFT code but with older PAW data and coarser k-meshes, the spin–orbit part in its multicollinear form, which we trust less, differed from the projected form's by a median of 21%, and had the other sign for 6. In the projected form, second variation came within 10% of self-consistent runs for 56 of the 58 of those that had both."}, "notes": ["These values belong to the calculated collinear order, which may well not be the real one, and another order would have others.", "The anisotropy is for 0 K, and includes the dipolar energy. We haven't tested the orbital moments against measurements.", "The remaining notes are on the crystal's structure and ground state.", "r²SCAN can choose the wrong magnetic order, or give one to a crystal that really has none."], "caution": "Some of these results are doubtful; see the notes after them.", "values": {"anisotropy_constant_MJ_per_m3": 0.25, "anisotropy_energy_meV_per_magnetic_atom": 0.13, "easy_axis": "[1 0 0.81]", "hard_axis": "[0.02 0 1]", "direction_is_clear_of_the_known_error": false, "orbital_moments_μB": {"spins along [1 0 0.81]": {"Mn": 0.015}, "spins along b": {"Mn": 0.009}}}, "structure": {"cell": {"a": 12.037, "b": 4.199, "c": 7.53, "beta": 121.79}, "sites": [["Ba", "4i", 0.4509, 0, 0.7035], ["Mn", "4i", 0.1865, 0, 0.0678], ["As", "4i", 0.1895, 0, 0.7304], ["O", "2a", 0, 0, 0]], "relaxed_in": "r²SCAN", "starting_structure": "a calculated one from the Materials Project"}, "ground_state": {"method": "r²SCAN", "program": "dft", "energy_above_hull_meV_per_atom": 0, "magnetic_order": "antiferromagnetic"}, "notes_on_the_results": {"notes": ["In the calculated order, spins are opposed in all of the Mn–Mn pairs at 3.07 Å and in all at 4.05 Å. The real crystal's pattern can be another.", "Spin–orbit coupling is added to the collinear state by second variation. In r²SCAN the spin moments within atomic spheres are Mn ±3.63 μB. Without spin–orbit coupling, and on a rough k-mesh, the gap is about 1.2 eV.", "The easiest direction comes out as [1 0 0.81]. Spins along b cost 0.127 meV per magnetic atom more, and along [0.02 0 1], the hardest, 0.161. The barrier between the first two is K = 0.252 MJ/m³, to within about 0.011 from the k-points and their smearing. In our tests on insulators semilocal functionals have missed by as much as this K, so which direction is easiest is in some doubt.", "In meV per magnetic atom, the energy along b less that along [1 0 0.81] is made of +0.137 from spin–orbit coupling in second variation and −0.010 from the dipolar fields between the atoms (without a sample's shape). Half the change in each element's spin–orbit energy is Ba −0.002, Mn +0.095, As +0.054, O −0.010. That splits what two elements cause together equally between them, and would add up to the first part if second order were exact.", "Orbital moments are means over a site's atoms, projected on orthogonalised (Löwdin) atomic orbitals, in second variation, and positive where parallel to the atom's spin.", "The dipolar part is summed over the spin density of the run without spin–orbit coupling. It leaves out each atom's field on itself, taking an atom to be all the points that lie nearest to it. With touching spheres as the atoms, it would be −0.018 meV per magnetic atom, in place of −0.010.", "In its projected form, r²SCAN sees the spin density only along the direction that is being tested, so a tilt of the spins away from that direction has no exchange field.", "The finest k-mesh has 1,944 points, with a smearing of 0.05 eV. The directions are compared by their free energies at that smearing. The PAW data and the cutoff, of 594 eV, are the defaults of the DFT code.", "The remaining notes are on the crystal's structure and ground state.", "Without a U, the gap in r²SCAN of a compound with moments on an open d shell can be several times too narrow."]}, "run_times": {"this_property": ["r²SCAN single point (7 atoms, 72 k-points, spin-polarised): 26 s on 4 vCPUs (Intel Xeon).", "NumPy and SciPy, dipolar sum over the spin density: 6 s on 4 vCPUs (Intel Xeon).", "r²SCAN single point with force-theorem magnetic anisotropy, continued from the converged state, 2 runs (7 atoms, 72 k-points, spin-polarised): 3.2 min (576-point k-mesh for the non-self-consistent bands) and 7.5 min (1,944-point k-mesh for the non-self-consistent bands) on 4 vCPUs (Intel Xeon).", "Together these used 45 vCPU-minutes."]}}